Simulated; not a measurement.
{"property": "adsorption energy", "adsorbate": "SiH3", "adsorbate_name": "silyl radical", "adsorbate_formula": "H3Si", "surface": "Ru(0001), with a full layer of H in fcc hollows", "series": ["Adsorption of SiHx on Ru(0001), with a full layer of H in fcc hollows, changing the number of H", "Adsorption of SiH3 on Ru(0001), changing how the surface is ended"], "definition": "The energy of the slab with one adsorbate, less those of the relaxed clean slab and the free adsorbate, so that a negative one means binding. It has no zero-point, thermal or spin–orbit term.", "method": "Plane-wave PAW DFT, with a dipole correction and Gaussian smearing of 0.2 eV, extrapolated to none. r²SCAN+rVV10 relaxed the slabs at a cutoff of 570 eV with a shifted 2×2 mesh, and their energies are single points with a shifted 3×3 mesh. rev-vdW-DF2, vdW-DF2 and RPBE each relaxed the lowest structure and its references again, with no search of its own (so a looser form may be lower in it) and with the slab scaled to its own lattice, at 510 eV (570 for vdW-DF2). The free adsorbate is in a box, at Γ with 0.01 eV of smearing. The DFT code's cutoffs are the middle of a smooth edge, and its single points have its search for lower electronic states. The slab's runs have no spin, and that with the adsorbate was tested for a magnetic state.", "slab": "The slab was cut from the bulk crystal, with 4 atomic layers. The lowest 2 are held at the bulk's places. Its cell has 64 Ru and 16 H, and one adsorbate on one side, which is 0.99 per nm².", "search": "The learned potential PET-MAD with D3 and another learned potential proposed poses from 208 starts and 48 further moves. DFT took a few steps in 10 trials, and went on to relax 4. The search was for the whole molecule, and didn't look for its reactions, whose products may lie much lower. Starts were put in contact, so a barrier may lie between the gas and a structure here.", "known_errors": "This sort of face wasn't checked against measurements. On others r²SCAN+rVV10 mostly bound small adsorbates too strongly, with mean errors of 23% for atoms, radicals and CO on bare metals, 31% for other molecules there and 41% on bare conducting compounds. Against the RPA on its own structures, on Cu, Ru, Mo and TiN, r²SCAN+rVV10 bound molecules more strongly by 0.42 eV on average (44%, in 38 cases), and atoms and radicals by 0.45 eV (12%, in 17). rev-vdW-DF2 did so by 21% and 13%. In 70 random cases, two searches that were at least as thorough as this one differed by over 0.05 eV in five (by up to 1.2 eV, or about 50%), and in a sixth only one of them found a minimum with the molecule whole. So a lower structure is missed in a few per cent or more. In 25 cases, 1.3 to 2 times the area moved the energy by 0.02 eV on average (1%), and 0.19 at most. On ten metallic faces two more held layers moved CO's and O's energies by 0.06 eV on average (2%), and by 0.13 at most.", "adsorption_energy_eV": {"r²SCAN+rVV10": -1.95, "rev-vdW-DF2": -1.83, "vdW-DF2": -1.17, "RPBE": -1.29}, "agreement": "The 4 functionals agree on the sign. They span 0.78 eV, or 40% of r²SCAN+rVV10's value.", "in_r²SCAN+rVV10": {"geometry": {"about": "A bond here is a distance within 0.4 Å of the sum of two covalent radii, or 0.3 Å with H.", "binding": "Its Si is bonded to 1 H and 3 Ru of the surface; 1 of its H is bonded to 1 Ru of the surface. Within the slab 2 Ru–H bonds opened.", "bonds_to_the_surface": {"adsorbate Si (which had bonds to 3 H) to surface Ru (which had 3 H among its neighbours)": {"ang": [2.42, 2.43, 2.92], "bond_index_ICOBI": [0.4, 0.39, 0.13]}, "adsorbate H (which had bonds to 1 Si) to surface Ru (which had 3 H among its neighbours)": {"ang": [1.67], "bond_index_ICOBI": [0.36]}, "adsorbate Si (which had bonds to 3 H) to surface H (which had bonds to 3 Ru)": {"ang": [1.71], "bond_index_ICOBI": [0.39]}}, "height_of_its_lowest_Si_over_the_outermost_Ru_ang": 2.15, "its_most_changed_bonds_free_and_adsorbed_ang": {"Si–H": [[1.482, 1.704], [1.482, 1.491], [1.482, 1.488]]}, "angles_free_and_adsorbed_deg": {"at its bonded Si": [[111.5, 111.5, 111.5], [90.5, 104.3, 106.0]]}, "largest_move_in_the_slab_but_for_H_ang": {"Ru": 0.2}, "shortest_distance_to_its_periodic_images_ang": 8.67}, "parts_of_the_energy_eV": {"straining_the_slab": 1.29, "straining_the_adsorbate": 0.57, "joining_the_two_in_those_shapes": -3.81}, "rVV10's_term_within_the_whole_eV": -0.25, "bader_charges_e": {"net_on_the_adsorbate's_atoms": 0.54, "at_its_closest_bonds_before_and_after": {"adsorbate H (which had bonds to 1 Si)": [-0.69, -0.41], "surface H (which had bonds to 3 Ru)": [-0.25, -0.4], "adsorbate Si (which had bonds to 3 H)": [2.07, 2.3], "surface Ru (which had 3 H among its neighbours)": [0.21, 0.08]}}, "dipole_of_the_free_adsorbate_debye": 0.02, "work_function_clean_and_covered_eV": [5.08, 4.81], "d_band_centre_of_the_clean_site_from_the_fermi_level_eV": {"Ru": -1.82}, "moments_muB": {"free_adsorbate": 1.0, "clean_slab": 0.0, "slab_with_the_adsorbate": 0.0, "of_which_on_the_adsorbate_by_hirshfeld": 0.0}, "vibrations": {"about": "Harmonic and unscaled. The slab is fixed but for atoms bonded to the adsorbate (unless 6.5 or more times as heavy as their partner), so some modes are partly the slab's. The zero-point change is with all of it fixed. The adsorbed list has only modes with over 12% of their kinetic energy on the adsorbate, so it may lack the Si–H stretching against the surface, in which mostly the slab's lighter atom moves. Modes against the surface are rough, and those under 100 cm⁻¹ aren't listed.", "free_per_cm": [2242, 2241, 2203, 932, 931, 718], "adsorbed_per_cm": [2178, 2160, 1729, 1704, 1157, 1107, 949, 692, 651, 569, 495, 483, 321, 226, 160, 115, 110], "change_of_zero_point_energy_on_adsorption_eV": 0.12}, "other_relaxed_structures": [{"binding": "Its Si is bonded to 2 Ru of the surface; 1 of its H is bonded to 1 Ru of the surface. Within the slab 2 Ru–H bonds opened.", "closest_bonds": ["adsorbate Si (which had bonds to 3 H) to surface Ru (which had 3 H among its neighbours), 2.36 Å", "adsorbate H (which had bonds to 1 Si) to surface Ru (which had 3 H among its neighbours), 1.74 Å"], "energy_from_the_same_zero_eV": -1.89}, {"binding": "Its Si is bonded to 1 Ru of the surface.", "closest_bonds": ["adsorbate Si (which had bonds to 3 H) to surface Ru (which had 3 H among its neighbours), 2.48 Å"], "energy_from_the_same_zero_eV": -1.89}], "structure": {"about": "In Å, from the slab's nearest atom, with z along the outward normal.", "cell_ang": [[10.788, 0.0, 0.0], [-5.394, 9.343, 0.0], [0.0, 0.0, 24.0]], "adsorbate": ["Si -1.83 2.22 1.17", "H -0.70 2.86 1.89", "H -2.74 1.69 2.22", "H -1.27 0.65 0.84"], "nearest_atoms_of_the_slab": ["H 0.00 0.00 0.00", "Ru -1.45 0.86 -0.81", "H -2.93 3.50 0.84", "H -2.89 0.02 -0.01", "Ru -2.81 3.23 -0.80", "H -4.26 2.40 -0.02", "H 1.24 2.40 0.03", "H -0.14 4.79 0.04", "Ru -0.13 3.20 -1.00", "H -1.48 -2.25 0.03", "Ru -0.12 -1.50 -1.02", "H -2.84 4.92 0.00", "Ru 1.24 0.87 -1.02", "Ru -2.85 -1.50 -1.01", "Ru -4.22 0.84 -1.00", "H -5.54 0.08 0.05"]}}, "as_the_other_functionals_relaxed_it": {"rev-vdW-DF2": {"lattice_longer_by_percent": 0.5, "bond_from_its_Si_to_Ru_ang": 2.45}, "vdW-DF2": {"lattice_longer_by_percent": 3.6, "binding": "1 of its H is bonded to 1 Ru of the surface; its Si is bonded to 1 H and 2 Ru of the surface. Within the slab 2 Ru–H bonds opened.", "bond_from_its_H_to_Ru_ang": 1.72}, "RPBE": {"lattice_longer_by_percent": 1.4, "binding": "Its Si is bonded to 2 Ru of the surface; 1 of its H is bonded to 1 Ru of the surface. Within the slab 2 Ru–H bonds opened.", "bond_from_its_Si_to_Ru_ang": 2.45}}, "orbital_levels_from_the_vacuum_eV": {"about": "An empty level within 1.2 eV of the vacuum is left out.", "r²SCAN+rVV10": {"free_adsorbate": {"highest_filled": -5.62, "lowest_empty": -2.9}}}, "runs_below": "They are those on the slab with its adsorbate, and any that ran out of memory. The references' had like inputs, and are left out with their warnings. The first steps were stopped after six on purpose, which the DFT code can call a failure.", "run_times": ["relaxations with a learned potential, and not DFT (84 atoms): 17 s on one shared H100.", "search for poses with the learned potential PET-MAD-S 1.6.0 and D3 (84 atoms): 585 s on 16 vCPUs (AMD EPYC).", "r²SCAN+rVV10 first steps from several poses in the DFT code, 3 runs (84 atoms): 289 to 908 s each on 8 vCPUs (AMD EPYC, Intel Xeon).", "r²SCAN+rVV10 forces at displaced structures, for vibrations, in the DFT code (84 atoms): 3,124 s on 8 vCPUs (AMD EPYC).", "r²SCAN+rVV10 single point (84 atoms): 1,061 s on 16 vCPUs (Intel Xeon).", "r²SCAN+rVV10 single point, 2 runs (84 atoms): 424 to 712 s each on 8 vCPUs (Intel Xeon).", "rev-vdW-DF2 relaxation (84 atoms): 161 s on 8 vCPUs (Intel Xeon).", "rev-vdW-DF2 single point (84 atoms): 82 s on 8 vCPUs (AMD EPYC).", "vdW-DF2 relaxation (84 atoms): 578 s on 8 vCPUs (Intel Xeon).", "vdW-DF2 single point (84 atoms): 76 s on 8 vCPUs (AMD EPYC).", "RPBE relaxation (84 atoms): 102 s on 8 vCPUs (Intel Xeon).", "RPBE single point (84 atoms): 264 s on 8 vCPUs (Intel Xeon)."]}